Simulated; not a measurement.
{"formula": "Hf2Al4C5", "space_group": "R-3m", "property": "relaxed structure and formation energy", "method": {"name": "r²SCAN", "program": "dft", "known_error": "On alloys and other crystals with few anions or none in our tests, it missed measured formation enthalpies by 0.05 eV per atom and volumes by 1.5% on average. Its competing phases and elements may have used any of our builds. Put on one zero, their energies agreed within 0.13 meV per atom in nine of ten, but about one magnetic run in fifty ended in another state."}, "notes": ["A learned potential took the relaxation's first steps, and DFT finished it. No distortion of lower symmetry was looked for, except any that an order of spins or orbitals brings, so the crystal may be unstable against one.", "The values with spin–orbit coupling rest on a further run, with no atom moved. All the others leave it out.", "The hull is built from a list of measured and predicted phases of these elements, in the same method. Most of those were relaxed by a learned potential and then loosely by DFT, which in a few left the potential's cell as it was.", "In our tests the cohesive energies of 22 transition metals missed by 0.4 eV per atom on average, and a compound carries its elements' errors in proportion.", "The states at the Fermi level are averaged over about 0.1 eV.", "A label such as Al1 counts that element's sites, in the structure's order.", "The formation energy is relative to hcp Hf, fcc Al and graphite.", "Our list of phases has no other structure of this formula, so none was compared.", "The relaxed crystal is itself among the listed phases, one from the Materials Project."], "values": {"formation_energy_eV_per_atom": -0.527, "energy_above_hull_meV_per_atom": 19, "cohesive_energy_eV_per_atom": 6.45, "band_gap_eV": 0.0, "states_at_fermi_level_per_eV_per_atom": 0.16, "unenhanced_sommerfeld_coefficient_mJ_per_K2_per_mol_of_atoms": 0.37, "density_g_per_cm3": 6.71, "volume_Å3_per_atom": 11.81, "magnetic_order": "none", "formation_energy_with_spin_orbit_eV_per_atom": -0.526, "band_gap_with_spin_orbit_eV": 0.0, "states_at_fermi_level_with_spin_orbit_per_eV_per_atom": 0.16, "dimensions_of_bonding": 3, "is_polar": false, "nearest_neighbours_Å": {"Al–C": 1.93, "Hf–C": 2.34}, "neighbours": {"Hf": "6 C (3 at 2.34 and 3 at 2.36 Å), 3 Al at 2.98 Å and 9 Hf (3 at 3.29 and 6 at 3.32 Å) [HfC₆ octahedron]", "Al1": "4 C (1 at 1.93 and 3 at 2.12 Å), 3 Al at 2.97 Å and 3 Hf at 2.98 Å [AlC₄ tetrahedron, angles 103 to 116°]", "Al2": "4 C (3 at 1.95 and 1 at 2.17 Å) and 3 Al at 2.66 Å [AlC₄, with angles of 100 and 117°]", "C1": "6 Hf at 2.34 Å", "C2": "5 Al (1 at 1.93, 3 at 1.95 and 1 at 2.17 Å)", "C3": "3 Al at 2.12 Å and 3 Hf at 2.36 Å"}, "lowest_mixture_of_other_formulas": [{"formula": "Hf3Al3C5", "space_group": "P6_3/mmc", "share_of_atoms": 0.667, "formation_energy_eV_per_atom": -0.713, "structure_is_from": "the Materials Project"}, {"formula": "Al4C3", "space_group": "R-3m", "share_of_atoms": 0.318, "formation_energy_eV_per_atom": -0.22, "structure_is_from": "the Materials Project"}, {"formula": "C", "share_of_atoms": 0.015}], "energy_above_that_mixture_meV_per_atom": 19}, "structure": {"cell": {"a": 3.32, "c": 40.822}, "sites": [["Hf", "6c", 0, 0, 0.366], ["Al", "6c", 0, 0, 0.0887], ["Al", "6c", 0, 0, 0.1892], ["C", "3a", 0, 0, 0], ["C", "6c", 0, 0, 0.136], ["C", "6c", 0, 0, 0.2671]], "relaxed_in": "r²SCAN", "before_relaxation": {"source": "a calculated one from the Materials Project", "space_group": "R-3m", "cell": {"a": 3.339, "c": 40.847}, "sites": [["Hf", "6c", 0, 0, 0.366], ["Al", "6c", 0, 0, 0.0885], ["Al", "6c", 0, 0, 0.1894], ["C", "3a", 0, 0, 0], ["C", "6c", 0, 0, 0.136], ["C", "6c", 0, 0, 0.2674]]}}, "notes_on_the_results": {"notes": ["Through its 6 C, Hf shares edges with 9 Hf and 3 Al, and corners with 3 Hf (Hf–C–Hf 180°) and 3 Al. Through its 4 C, Al1 shares edges with 3 Hf, and corners with 3 Hf and 10 Al (Al–C–Al 100 to 180°). Through its 4 C, Al2 shares edges with 3 Al, and corners with 10 Al (Al–C–Al 100 to 180°).", "No moments survive from a start with parallel spins.", "It has no gap, as the valence and conduction bands overlap, by at least 0.68 eV.", "With spin–orbit coupling it has no gap, as the valence and conduction bands overlap by at least 0.68 eV. Without it there is none, as they overlap by at least 0.68 eV. The two overlaps come from different k-points, so a change in them needn't all be the coupling's."]}, "run_times": {"relaxation_and_ground_state": ["r²SCAN single point, 4 runs (11 atoms): from 6 s (242 k-points, light settings) to 10 s (675 k-points) on 4 vCPUs (AMD EPYC), summing to 32 s.", "r²SCAN relaxation (11 atoms, 361 k-points, 5 steps): 6 s on 16 vCPUs (AMD EPYC).", "r²SCAN single point with band energies, 2 runs (11 atoms, 361 k-points): 7 s (bands at 165 k-points) and 12 s (bands at 624 k-points) on 16 vCPUs (AMD EPYC).", "r²SCAN single point with band energies, 2 runs (11 atoms, 361 k-points): 7 s (bands at 27 k-points) and 7 s (bands at 8 k-points) on 4 vCPUs (AMD EPYC).", "r²SCAN single point with density of states (11 atoms, 169 k-points, 1,352-point k-mesh for the density of states): 6 s on 16 vCPUs (AMD EPYC).", "r²SCAN+SOC single point with density of states (11 atoms, 169 k-points, 1,352-point k-mesh for the density of states): 14 s on 16 vCPUs (AMD EPYC).", "r²SCAN+SOC single point with band energies (11 atoms, 169 k-points, bands at 9 k-points): 6 s on 16 vCPUs (AMD EPYC).", "Together these used 17 vCPU-minutes."]}}